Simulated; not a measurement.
{"formula": "Tl6SI4", "space_group": "P4/mnc", "property": "relaxed structure and ground state", "method": {"name": "vdW-DF3-opt2", "program": "VASP 6.6.1", "in_general": "The crystal is relaxed with density functional theory in VASP, a plane-wave PAW code, using vdW-DF3-opt2, a nonlocal van der Waals functional, with spin. DFT starts from a learned potential's guess (PET-MAD or PET-OMat) where that lies near the starting structure, and from the starting structure too where the guess goes far. A few collinear magnetic orders are tried wherever a moment survives, and the relaxation keeps the starting symmetry unless such an order lowers it. All this is at 0 K, for perfectly ordered crystals, without zero-point energy, spin–orbit coupling or a Hubbard U. VASP gives the energies, forces and stresses, and our own optimiser moves the atoms and the cell, with the stress corrected for the finite cutoff.", "caveats": ["Spin–orbit coupling, which is left out, may narrow this gap. In our tests on 202 insulators with thallium, pooled over methods from PBE and r²SCAN to hybrids and G₀W₀, it took 0.15 eV off the gap in the median, and up to 1.0."]}, "structure": {"cell": {"a": 9.147, "c": 9.631}, "sites": [["Tl", "4e", 0, 0, 0.3006], ["Tl", "8h", 0.1095, 0.3102, 0], ["S", "2a", 0, 0, 0], ["I", "8g", 0.1616, 0.6616, 0.25]], "relaxed_in": "vdW-DF3-opt2", "starting_structure": "a measured one from the Crystallography Open Database", "before_relaxation": {"space_group": "P4/mnc", "cell": {"a": 9.176, "c": 9.588}, "sites": [["Tl", "4e", 0, 0, 0.2984], ["Tl", "8h", 0.1076, 0.3101, 0], ["S", "2a", 0, 0, 0], ["I", "8g", 0.1623, 0.6623, 0.25]]}}, "values": {"volume_Å3_per_atom": 36.63, "density_g_per_cm3": 7.28, "formation_energy_eV_per_atom": -0.573, "band_gap_eV": 1.45, "least_direct_gap_eV": 1.45, "magnetic_order": "none"}, "measured": ["Measured at an unlisted temperature: a = 9.176 Å and c = 9.588 Å (Nguyen et al., Chemistry of Materials, 2013; COD 4001792). The relaxed volume is 0.2% smaller. In the measured cell, the relaxed fractional coordinates put every atom within 0.03 Å of its measured place."], "notes_on_the_results": {"notes": ["Relaxed Tl₆SI₄: space group P4/mnc, 22 atoms in the primitive cell, 36.63 Å³ per atom, 7.28 g/cm³", "Neighbours: Tl1 has 1 S at 2.90 Å and 4 I at 3.46 Å. Tl2 has 1 S at 3.01 Å, 6 I (4 at 3.47 and 2 at 4.04 Å) and 1 Tl at 4.01 Å. S has 6 Tl (2 at 2.90 and 4 at 3.01 Å). I has 8 Tl (2 at 3.46, 4 at 3.47 and 2 at 4.04 Å). The shortest Tl–Tl distance is 3.84 Å.", "Formation energy: −0.573 eV per atom, from hcp Tl (space group P6_3/mmc), orthorhombic S₈ (space group Fddd) and solid I₂ (space group Cmce).", "Magnetism: no moments survive from a start with parallel spins.", "Band gap (vdW-DF3-opt2): 1.45 eV, direct, at Γ. Spin–orbit coupling, which is left out, may narrow this gap. In our tests on 202 insulators with thallium, pooled over methods from PBE and r²SCAN to hybrids and G₀W₀, it took 0.15 eV off the gap in the median, and up to 1.0."]}, "run_times": {"this_calculation": ["VASP, vdW-DF3-opt2 single point (22 atoms, 8 k-points, spin-polarised, light settings): 3.6 min on 32 vCPUs (Intel Xeon).", "The learned potential PET-OMat, finite-difference Hessian to precondition DFT's relaxation, 2 runs (22 atoms): 9 to 12 s each on 4 vCPUs (AMD EPYC).", "VASP, vdW-DF3-opt2 relaxation, 2 runs (22 atoms): 7.8 min (8 k-points, 5 steps) and 8.0 min (36 k-points, 3 steps) on 32 vCPUs (AMD EPYC).", "VASP, vdW-DF3-opt2 single point with band energies (22 atoms, 3×3×3 k-mesh, bands at 57 k-points): 8.3 min on 32 vCPUs (AMD EPYC).", "Together these used 15 vCPU-hours."]}}